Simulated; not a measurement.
{"formula": "RaMn3(PO4)3", "space_group": "Imma", "property": "relaxed structure and formation energy", "method": {"name": "r²SCAN+U (U = 1.7 eV on Mn)", "program": "dft", "known_error": "On oxides and halides with a U in our tests, it missed measured formation enthalpies by 0.03 eV per atom and volumes by 1% on average."}, "notes": ["DFT took every step of the relaxation. No distortion of lower symmetry was looked for, except any that an order of spins or orbitals brings, so the crystal may be unstable against one.", "The values with spin–orbit coupling rest on a further run, with no atom moved and the spins started along c. All the others leave it out.", "The hull is built from a list of measured and predicted phases of these elements, in the same method. Most of those were relaxed by a learned potential and then loosely by DFT, which in a few left the potential's cell as it was.", "The energies of the metals with a U, and of O₂, F₂ and Cl₂, each have a shift that is fitted to measured formation enthalpies.", "A label such as Mn1 counts that element's sites, in the structure's order.", "The formation energy is relative to bcc Ra, Mn's fitted energy, black P (measured enthalpies usually start from red P or else from white P, which lies higher) and O₂'s fitted energy.", "Our list of phases has no other structure of this formula, so none was compared.", "Nearly all the compounds of Ra from which the hull is built are copies of like elements' compounds, so a missing competing phase is likelier than usual.", "Radium has no stable isotope, so this crystal is radioactive.", "In our tests on oxides of divalent Mn or Ni, the gap in r²SCAN with a U was mostly too narrow, by up to 1.8 eV.", "r²SCAN+U can choose the wrong magnetic order, or give one to a crystal that really has none."], "caution": "Some of these results are doubtful; see the notes after them.", "structure": {"cell": {"a": 10.454, "b": 14.042, "c": 6.791}, "sites": [["Ra", "4e", 0, 0.25, 0.3815], ["Mn", "4a", 0, 0, 0], ["Mn", "8g", 0.25, 0.6321, 0.25], ["P", "4e", 0, 0.25, 0.8935], ["P", "8g", 0.25, 0.0694, 0.25], ["O", "8h", 0, 0.1594, 0.0172], ["O", "8i", 0.1189, 0.25, 0.7555], ["O", "16j", 0.1378, 0.0025, 0.7989], ["O", "16j", 0.2142, 0.1288, 0.4286]], "relaxed_in": "r²SCAN+U (U = 1.7 eV on Mn)", "before_relaxation": {"source": "a guess, made by putting other elements into another crystal's structure, with its cell estimated from like compounds, by learned potentials and a fit to DFT's volumes", "space_group": "Imma", "cell": {"a": 10.378, "b": 13.947, "c": 6.71}, "sites": [["Ra", "4e", 0, 0.25, 0.3838], ["Mn", "4a", 0, 0, 0], ["Mn", "8g", 0.25, 0.6323, 0.25], ["P", "4e", 0, 0.25, 0.8958], ["P", "8g", 0.25, 0.0697, 0.25], ["O", "8h", 0, 0.1595, 0.0225], ["O", "8i", 0.1185, 0.25, 0.7535], ["O", "16j", 0.1377, 0.0024, 0.7996], ["O", "16j", 0.2112, 0.1294, 0.4291]]}}, "values": {"formation_energy_eV_per_atom": -2.594, "energy_above_hull_meV_per_atom": 0, "band_gap_eV": 0.26, "gap_is_direct": true, "least_direct_gap_eV": 0.26, "density_g_per_cm3": 4.5, "volume_Å3_per_atom": 13.12, "magnetic_order": "ferromagnetic", "kind_of_order_is_decided_in_this_method": false, "net_moment_μB_per_formula_unit": 14.0, "formation_energy_with_spin_orbit_eV_per_atom": -2.593, "band_gap_with_spin_orbit_eV": 0.26, "dimensions_of_bonding": 3, "is_polar": false, "nearest_neighbours_Å": {"P–O": 1.52, "Mn–O": 1.99, "Ra–O": 2.78}, "neighbours": {"Ra": "8 O (2 at 2.78 and 6 at 2.83 Å)", "Mn1": "6 O (4 at 1.99 and 2 at 2.24 Å) [MnO₆ octahedron, uneven bonds, angles 87 to 93°]", "Mn2": "6 O (2 at 2.15, 2 at 2.19 and 2 at 2.22 Å) [MnO₆ octahedron, angles 68 to 107°]", "P1 and P2": "4 O at 1.52 to 1.58 Å", "O1 and O4": "1 P at 1.52 Å, 1 Mn at 2.22 to 2.24 Å (P–O–Mn 139 to 144°) and 1 Ra at 2.78 to 2.83 Å", "O2": "1 P at 1.56 Å, 2 Mn at 2.15 Å and 1 Ra at 2.83 Å", "O3": "1 P at 1.58 Å and 2 Mn at 1.99 and 2.19 Å"}, "shortest_distances_of_other_pairs_Å": {"Mn–Mn": 3.31, "Ra–Mn": 3.98}, "lowest_mixture_of_other_formulas": [{"formula": "RaMnP2O7", "space_group": "P-1", "share_of_atoms": 0.386, "formation_energy_eV_per_atom": -2.776, "structure_is_by_analogy": true}, {"formula": "RaMn3(P2O7)2", "space_group": "P2_1/c", "share_of_atoms": 0.386, "formation_energy_eV_per_atom": -2.619, "structure_is_by_analogy": true}, {"formula": "Mn7O8(PO4)", "space_group": "I4_1/acd", "share_of_atoms": 0.175, "formation_energy_eV_per_atom": -2.173, "structure_is_by_analogy": true}, {"formula": "MnPO4", "space_group": "P2_1/c", "share_of_atoms": 0.053, "formation_energy_eV_per_atom": -2.34, "structure_is_by_analogy": true}], "energy_above_that_mixture_meV_per_atom": -7}, "notes_on_the_results": {"notes": ["Another state ties with parallel spins, which are shown by convention.", "Through its 8 O, Ra shares edges with 4 Mn and 2 P, and corners with 2 Mn and 4 P. Through its 6 O, Mn1 shares corners with 2 Ra, 4 Mn (Mn–O–Mn 120°) and 6 P. Through its 6 O, Mn2 shares edges with 2 Ra, 1 Mn and 1 P, and corners with 2 Mn (Mn–O–Mn 120°) and 4 P. Through its 4 O, P1 shares edges with 2 Ra, and corners with 6 Mn. Through its 4 O, P2 shares an edge with 1 Mn, and corners with 2 Ra and 4 Mn.", "The relaxed crystal is itself among the listed phases, one built by analogy with a form of BaMn₃P₃O₁₂.", "The magnetic order is undecided, since the lowest states are too close to rank with confidence.", "The gap depends on the order: in r²SCAN+U and on the same k-points, another state, with opposed spins and no net moment, has a gap that is 0.10 eV wider.", "Occupations of the d shells' natural orbitals, out of 1 for each spin, with U = 1.7 eV on Mn: Mn1, majority 1.00 × 2, 0.99 × 2, 0.54 and minority 0.19, 0.11, 0.07, 0.04, 0.03; Mn2, majority 1.00 × 3, 0.98, 0.97 and minority 0.09, 0.08, 0.03, 0.02 × 2.", "The electrons with a U may settle in several states, and this is the lowest that a search found in this cell.", "The band gap is direct, at the zone-boundary point k = (0, 1, 0). Both edges of the gap belong to the majority spin. Here k is in the reciprocal axes of the conventional cell.", "Spin–orbit coupling changes the gap by at most a third, and on average narrows the direct gaps by under a third of the least one, so the bands are taken not to be inverted by it. Its band edges weren't searched for again with spin–orbit coupling, so its gap with that may be too wide."]}, "run_times": {"relaxation_and_ground_state": ["r²SCAN+U single point, 27 runs (spin-polarised): from 13 s (38 atoms, 24 k-points, light settings) to 8.6 min (76 atoms, 48 k-points) on 16 vCPUs, summing to 39 min.", "r²SCAN+U single point, 2 runs (38 atoms, 16 k-points, spin-polarised, light settings): 71 to 88 s each on 4 vCPUs (Intel Xeon).", "r²SCAN+U search for the lowest filling of the orbitals, 2 runs (38 atoms, spin-polarised, light settings): 69 s (9 k-points) and 81 s (16 k-points) on 4 vCPUs (Intel Xeon).", "r²SCAN+U relaxation, 6 runs (spin-polarised): from 5.2 min (38 atoms, 45 k-points, 8 steps) to 27 min (76 atoms, 24 k-points, 8 steps) on 16 vCPUs (Intel Xeon), summing to 97 min.", "r²SCAN+U single point with band energies, 3 runs (38 atoms, spin-polarised): from 76 s (24 k-points, bands at 12 k-points) to 3.9 min (96 k-points, bands at 54 k-points) on 16 vCPUs (Intel Xeon), summing to 8.2 min.", "r²SCAN+U+SOC single point with band energies (38 atoms, 24 k-points, bands at 12 k-points): 7.8 min on 16 vCPUs (Intel Xeon).", "Together these used 41 vCPU-hours."]}}